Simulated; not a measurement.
{"formula": "ZrTiO4", "space_group": "I4_1md", "property": "relaxed structure and formation energy", "method": {"name": "r²SCAN", "program": "dft", "known_error": "On oxides and halides in our tests, it missed measured formation enthalpies by 0.07 eV per atom and volumes by 1% on average. Its competing phases and elements may have used any of our builds. Put on one zero, their energies agreed within 0.13 meV per atom in nine of ten, but about one magnetic run in fifty ended in another state."}, "notes": ["A learned potential took the relaxation's first steps, and DFT finished it. No distortion of lower symmetry was looked for, except any that an order of spins or orbitals brings, so the crystal may be unstable against one.", "The hull is built from a list of measured and predicted phases of these elements, in the same method. Most of those were relaxed by a learned potential and then loosely by DFT, which in a few left the potential's cell as it was.", "In our tests the cohesive energies of 22 transition metals missed by 0.4 eV per atom on average, and a compound carries its elements' errors in proportion.", "A label such as O1 counts that element's sites, in the structure's order.", "The formation energy is relative to ω-Zr (lower in r²SCAN than its usual form), ω-Ti (lower in r²SCAN than its usual form) and O₂ molecules.", "The gap in r²SCAN is typically 20 to 30% too narrow, by our tests."], "values": {"formation_energy_eV_per_atom": -3.471, "energy_above_hull_meV_per_atom": 63, "cohesive_energy_eV_per_atom": 7.09, "band_gap_eV": 2.75, "gap_is_direct": false, "least_direct_gap_eV": 2.91, "density_g_per_cm3": 4.84, "volume_Å3_per_atom": 11.62, "magnetic_order": "none", "dimensions_of_bonding": 3, "is_polar": true, "nearest_neighbours_Å": {"Ti–O": 1.93, "Zr–O": 2.07}, "neighbours": {"Zr": "6 O (2 at 2.07 and 4 at 2.10 Å) [ZrO₆ octahedron, angles 75 to 104°]", "Ti": "6 O (2 at 1.93, 2 at 1.97 and 2 at 2.03 Å) [TiO₆ octahedron, angles 83 to 97°]", "O1": "1 Ti at 1.93 Å and 2 Zr at 2.07 and 2.10 Å", "O2": "2 Ti at 1.97 and 2.03 Å and 1 Zr at 2.10 Å"}, "shortest_distances_of_other_pairs_Å": {"Zr–Ti": 3.11, "Zr–Zr": 3.69, "Ti–Ti": 3.69}, "lowest_mixture_of_other_formulas": [{"formula": "TiO2", "space_group": "I4_1/amd", "share_of_atoms": 0.5, "formation_energy_eV_per_atom": -3.326, "structure_is_from": "the Materials Project"}, {"formula": "ZrO2", "space_group": "P2_1/c", "share_of_atoms": 0.5, "formation_energy_eV_per_atom": -3.742, "structure_is_from": "the Materials Project"}], "energy_above_that_mixture_meV_per_atom": 63}, "measured": ["Measured on ZrTiO4 (alloy, Pbcn): band gap 3.65 eV (diffuse reflectance at room temperature).", "Measured on ZrTiO4 (orthorhombic, Pbcn): density 5.15 g/cm³ (theoretical density from unit cell).", "Measured on ZrTiO4 (Pbcn): formation enthalpy -2024.1 kJ/mol (298 K).", "Measured on ZrTiO4 (Pbcn): formation enthalpy -2024.1 kJ/mol, or -3.4964 eV/atom (298 K).", "Measured on ZrTiO4 (alloy, Pbcn): formation enthalpy -2024 kJ/mol (298 K, oxide-melt solution calorimetry)."], "structure": {"cell": {"a": 6.696, "c": 6.219}, "sites": [["Zr", "4a", 0, 0, 0], ["Ti", "4a", 0, 0, 0.4996], ["O", "8b", 0, 0.1915, 0.2669], ["O", "8b", 0, 0.1964, 0.7361]], "relaxed_in": "r²SCAN", "before_relaxation": {"source": "a calculated one from the Alexandria database", "space_group": "I4_1md", "cell": {"a": 6.783, "c": 6.264}, "sites": [["Zr", "4a", 0, 0, 0], ["Ti", "4a", 0, 0, 0.5003], ["O", "8b", 0, 0.1914, 0.2686], ["O", "8b", 0, 0.1961, 0.7363]]}}, "notes_on_the_results": {"notes": ["Through its 6 O, Zr shares edges with 2 Ti, and corners with 4 Zr (Zr–O–Zr 125°) and 4 Ti. Through its 6 O, Ti shares edges with 2 Zr, and corners with 4 Zr and 4 Ti (Ti–O–Ti 134°).", "Another structure of this formula, one from Alexandria in space group P2/c, lies 59 meV per atom below the crystal. That structure has a formation energy of −3.529 eV per atom and 10.6 Å³ per atom, and is listed with 12 atoms in its primitive cell. On its own mesh of k-points, that structure's gap is 3.5 eV in r²SCAN.", "The TiO₂ in the mixture lies 14 meV per atom below its usual form, which is in space group P4_2/mnm (COD 9001681).", "No moments survive from a start with parallel spins.", "The band gap is indirect, from Γ to the zone-boundary point k = (0.5, 0.5, 0). The least direct gap lies at Γ. Here k is in the reciprocal axes of the conventional cell."]}, "run_times": {"relaxation_and_ground_state": ["The learned potential PET-MAD, first guess at the structure, which DFT may not use (12 atoms): 12 s on 4 vCPUs (AMD EPYC).", "r²SCAN single point, 2 runs (12 atoms): 9 s (4×4×4 k-mesh, spin-polarised) and 11 s (256 k-points) on 4 vCPUs (AMD EPYC).", "r²SCAN relaxation (12 atoms, 4×4×4 k-mesh, 5 steps): 14 s on 4 vCPUs (AMD EPYC).", "r²SCAN single point with band energies, 3 runs (12 atoms, 4×4×4 k-mesh): from 7 s (bands at 7 k-points) to 10 s (bands at 50 k-points) on 4 vCPUs (AMD EPYC), summing to 26 s.", "Together these used 4.8 vCPU-minutes."]}}